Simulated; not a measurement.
{"material": "amorphous Al₀.₅B₀.₅O₀.₉₁N₀.₃₉ on GaN", "family": "amorphous insulators on GaN and silicon carbide", "design": {"channel": "GaN", "host": "Al", "guest": "B", "share": 0.5, "nitrogen": 0.3}, "what": "one cell of amorphous Al₀.₅B₀.₅O₀.₉₁N₀.₃₉", "formula": "Al29B29N22O54", "method": "Quenched from the melt with the learned potential PET-MAD, which also gave the vibrations, and relaxed with its cell in r²SCAN (our DFT code). The gap with vibrations is from one snapshot, so its difference from the gap at rest is noisy. A gap is at Γ. It passes over one filled level for every 20 anions, and up to as many empty ones that are spread over fewer than ten atoms. The optical permittivity is from r²SCAN in VASP.", "check_against_measurements": {"summary": "Barriers for holes were compared with 18 photoemission values from three groups, mostly of simple oxides on GaN. A change of insulator within one group's values was 0.63 eV off, against 1.03 eV for predicting no change, but among the metal oxides alone it was hardly better than predicting no change. Barriers for electrons failed the same check (1.6 eV off, no better than no change), and oxynitrides, the interface's own dipole and the other properties are unchecked.", "properties": {"barrier for holes": {"bar": "missed, with an error in a change of 0.63 eV, where 0.5 was allowed and predicting no change gives 1.03", "least_change_taken_as_resolved": "0.65 eV"}}, "failed": {"barrier for electrons": "an error in a change of 1.63 eV, against a bar of 0.50 and 1.60 for predicting no change"}}, "known_limit": "Against 12 measured cases on GaN and SiC, ten of this method's conduction edges were within about 0.8 eV, as often high as low. MgO's was about 3 eV too low, and that of an oxide of Al and Ti 1.5 eV too high. So a change in the barrier for electrons between insulators was no better than predicting none.", "caveats": ["By our own rule, a cell is partly crystallised if its cations' strongest Bragg peak is over half a perfect crystal's. Glassy ones have 0.15 to 0.4 of it, and some lie between.", "The hybrid's gaps of these glasses can miss those of real films by about 2 eV either way. Silica's is 9.9 eV against a measured 8.9 (Afanas'ev and Stesmans, 2000), and MgO's barriers on GaN are 2.3 eV for holes and 0.1 for electrons, against a measured 1.2 and 2.8 (Supardan and colleagues, 2019)."], "quench_ps": 14.1, "partly_crystallised": false, "density_g_cm3": 2.237, "optical_permittivity_zz": 2.654, "gap_ev": {"r2scan": 3.577, "hse06": 4.556, "dielectric_dependent_pbe0": 6.452, "dielectric_dependent_pbe0_with_vibrations": 6.184}, "cations": {"Al": {"anions_around": 4.138, "median_bond_angstrom": 1.812}, "B": {"anions_around": 2.931, "median_bond_angstrom": 1.401}}, "largest_force_left_ev_angstrom": 0.037, "structure_from_learned_potential": {"lattice_angstrom": [[11.91, 0.0, 0.0], [0.0, 11.91, 0.0], [0.0, 0.0, 11.91]], "sites_fractional": [["Al", 0.9775, 0.2659, 0.5761], ["O", 0.6367, 0.6294, 0.1265], ["O", 0.3538, 0.1603, 0.2811], ["Al", 0.8674, 0.6039, 0.7217], ["N", 0.5508, 0.9025, 0.3971], ["O", 0.0106, 0.6128, 0.0197], ["O", 0.7811, 0.7008, 0.3672], ["O", 0.1188, 0.096, 0.6968], ["Al", 0.4699, 0.5094, 0.7877], ["Al", 0.6173, 0.117, 0.6485], ["N", 0.2634, 0.7947, 0.5934], ["B", 0.3712, 0.7397, 0.1155], ["Al", 0.6207, 0.0498, 0.3631], ["B", 0.4509, 0.376, 0.9716], ["O", 0.7487, 0.1838, 0.6078], ["N", 0.9905, 0.1165, 0.5356], ["B", 0.5915, 0.8562, 0.6967], ["Al", 0.8911, 0.9265, 0.0036], ["N", 0.9529, 0.1506, 0.2763], ["O", 0.8792, 0.0636, 0.0746], ["B", 0.9851, 0.5497, 0.9236], ["O", 0.6075, 0.028, 0.5299], ["O", 0.9408, 0.5753, 0.5929], ["Al", 0.8256, 0.484, 0.5309], ["Al", 0.7193, 0.757, 0.091], ["O", 0.4151, 0.7819, 0.2025], ["O", 0.0972, 0.3443, 0.5572], ["B", 0.8045, 0.1533, 0.0815], ["B", 0.6181, 0.9658, 0.1295], ["Al", 0.3147, 0.5305, 0.1053], ["N", 0.4382, 0.4395, 0.0719], ["O", 0.7852, 0.2123, 0.1764], ["O", 0.5941, 0.6625, 0.3149], ["O", 0.9291, 0.5247, 0.3878], ["O", 0.6987, 0.8983, 0.6867], ["B", 0.7, 0.4261, 0.7444], ["Al", 0.7975, 0.2182, 0.7405], ["N", 0.6128, 0.347, 0.4976], ["B", 0.4596, 0.2091, 0.2879], ["O", 0.1614, 0.1436, 0.236], ["B", 0.4919, 0.4033, 0.1751], ["O", 0.6018, 0.9925, 0.0196], ["O", 0.5894, 0.4419, 0.7496], ["Al", 0.3701, 0.8397, 0.695], ["Al", 0.5408, 0.8072, 0.2848], ["O", 0.4809, 0.302, 0.2216], ["B", 0.2362, 0.6833, 0.5663], ["B", 0.0991, 0.0115, 0.9409], ["Al", 0.9211, 0.0714, 0.4082], ["O", 0.0056, 0.7198, 0.4801], ["O", 0.7797, 0.932, 0.9029], ["O", 0.9896, 0.4946, 0.2035], ["Al", 0.9237, 0.6692, 0.361], ["B", 0.3095, 0.6993, 0.9053], ["Al", 0.0296, 0.0695, 0.1664], ["O", 0.6197, 0.847, 0.1573], ["Al", 0.9696, 0.7128, 0.118], ["B", 0.5893, 0.4647, 0.4748], ["Al", 0.0657, 0.2587, 0.2625], ["O", 0.5339, 0.1669, 0.3584], ["Al", 0.1318, 0.5879, 0.7572], ["N", 0.3253, 0.6821, 0.0318], ["O", 0.0658, 0.2985, 0.1172], ["B", 0.0051, 0.8634, 0.2714], ["O", 0.1993, 0.4644, 0.0341], ["Al", 0.7351, 0.7988, 0.8425], ["N", 0.5149, 0.6171, 0.8865], ["O", 0.0193, 0.9342, 0.931], ["Al", 0.338, 0.5053, 0.3878], ["O", 0.0958, 0.0883, 0.0296], ["N", 0.9763, 0.4331, 0.9373], ["Al", 0.2319, 0.4131, 0.895], ["Al", 0.9836, 0.8632, 0.5083], ["O", 0.263, 0.9594, 0.6959], ["B", 0.0314, 0.6385, 0.5605], ["Al", 0.7403, 0.2547, 0.478], ["O", 0.5542, 0.4821, 0.2371], ["N", 0.3823, 0.7733, 0.8371], ["O", 0.7426, 0.1817, 0.9858], ["B", 0.832, 0.1703, 0.2743], ["O", 0.7335, 0.3277, 0.8115], ["N", 0.859, 0.8063, 0.0858], ["O", 0.3171, 0.5423, 0.2495], ["O", 0.2898, 0.2079, 0.0962], ["B", 0.2739, 0.1701, 0.2023], ["O", 0.3131, 0.6182, 0.5027], ["N", 0.7736, 0.1348, 0.3767], ["O", 0.2275, 0.6363, 0.8568], ["N", 0.0058, 0.7448, 0.2607], ["O", 0.9896, 0.6034, 0.817], ["O", 0.6888, 0.1088, 0.7857], ["B", 0.4101, 0.5632, 0.5583], ["Al", 0.6886, 0.0504, 0.9197], ["O", 0.6367, 0.0352, 0.213], ["N", 0.7835, 0.4842, 0.6859], ["B", 0.1404, 0.3767, 0.4563], ["B", 0.7983, 0.8363, 0.6553], ["B", 0.694, 0.6322, 0.3899], ["O", 0.8623, 0.3381, 0.5053], ["O", 0.3795, 0.4137, 0.8757], ["O", 0.1896, 0.0246, 0.8696], ["B", 0.0682, 0.0526, 0.5981], ["B", 0.5469, 0.9282, 0.5132], ["O", 0.4067, 0.5695, 0.6709], ["O", 0.6942, 0.4522, 0.9942], ["O", 0.8548, 0.8807, 0.5689], ["O", 0.0447, 0.9292, 0.1879], ["O", 0.5833, 0.7972, 0.8008], ["O", 0.1463, 0.4434, 0.7774], ["B", 0.9969, 0.4623, 0.3144], ["N", 0.4732, 0.508, 0.4749], ["B", 0.1914, 0.0316, 0.7563], ["B", 0.4918, 0.7258, 0.8468], ["O", 0.7121, 0.7032, 0.9527], ["Al", 0.6698, 0.3201, 0.9468], ["Al", 0.035, 0.3463, 0.8237], ["O", 0.5266, 0.2953, 0.9507], ["N", 0.8208, 0.7464, 0.7295], ["B", 0.1997, 0.892, 0.6116], ["N", 0.0983, 0.9362, 0.5728], ["N", 0.5022, 0.2135, 0.6395], ["Al", 0.1615, 0.2223, 0.0311], ["O", 0.1557, 0.2805, 0.8978], ["Al", 0.6298, 0.5781, 0.9775], ["N", 0.5039, 0.8747, 0.6221], ["Al", 0.0476, 0.4449, 0.0764], ["B", 0.5928, 0.5856, 0.2231], ["N", 0.136, 0.6308, 0.6113], ["N", 0.6908, 0.5346, 0.4549], ["N", 0.0686, 0.3751, 0.3536], ["O", 0.2488, 0.4061, 0.4435], ["O", 0.9621, 0.9229, 0.3716], ["O", 0.9438, 0.2657, 0.7307], ["B", 0.5429, 0.2843, 0.5677]]}, "structure_after_r2scan": {"lattice_angstrom": [[11.799, 0.022, 0.121], [0.022, 12.011, 0.024], [0.121, 0.024, 11.883]], "sites_fractional": [["Al", 0.9779, 0.2633, 0.5755], ["O", 0.6334, 0.629, 0.1263], ["O", 0.3534, 0.1571, 0.2745], ["Al", 0.8652, 0.6054, 0.7224], ["N", 0.5482, 0.9009, 0.3999], ["O", 0.0046, 0.6093, 0.0209], ["O", 0.7858, 0.6965, 0.3656], ["O", 0.1187, 0.0941, 0.6928], ["Al", 0.4705, 0.5121, 0.7874], ["Al", 0.6185, 0.1146, 0.6493], ["N", 0.2668, 0.7949, 0.5913], ["B", 0.3671, 0.7368, 0.1207], ["Al", 0.6193, 0.0486, 0.3663], ["B", 0.4497, 0.3767, 0.9746], ["O", 0.7506, 0.1831, 0.6091], ["N", 0.9926, 0.1163, 0.5317], ["B", 0.5935, 0.8601, 0.7008], ["Al", 0.8889, 0.9275, 0.0053], ["N", 0.9514, 0.1507, 0.2738], ["O", 0.8752, 0.0638, 0.0761], ["B", 0.9803, 0.5477, 0.9239], ["O", 0.6093, 0.0266, 0.5299], ["O", 0.9388, 0.5832, 0.5914], ["Al", 0.83, 0.4844, 0.5309], ["Al", 0.7169, 0.7558, 0.0921], ["O", 0.4115, 0.7765, 0.2083], ["O", 0.0969, 0.3436, 0.5577], ["B", 0.8006, 0.1535, 0.0831], ["B", 0.6181, 0.9649, 0.1336], ["Al", 0.3116, 0.5305, 0.107], ["N", 0.4367, 0.4396, 0.0748], ["O", 0.7826, 0.2142, 0.1772], ["O", 0.5958, 0.6614, 0.3166], ["O", 0.9379, 0.5239, 0.3924], ["O", 0.7015, 0.9022, 0.6879], ["B", 0.7006, 0.4253, 0.7442], ["Al", 0.7967, 0.2158, 0.7424], ["N", 0.6124, 0.3463, 0.4987], ["B", 0.4583, 0.2076, 0.2866], ["O", 0.1608, 0.1409, 0.2298], ["B", 0.49, 0.4045, 0.178], ["O", 0.5982, 0.9943, 0.025], ["O", 0.5888, 0.4407, 0.7482], ["Al", 0.3695, 0.8381, 0.6967], ["Al", 0.5376, 0.8048, 0.2888], ["O", 0.4797, 0.3045, 0.2269], ["B", 0.2378, 0.6847, 0.566], ["B", 0.0973, 0.0144, 0.937], ["Al", 0.9207, 0.071, 0.4068], ["O", 0.0143, 0.7208, 0.4748], ["O", 0.7776, 0.9332, 0.9055], ["O", 0.9888, 0.4904, 0.2057], ["Al", 0.9308, 0.6671, 0.3594], ["B", 0.3061, 0.7004, 0.9086], ["Al", 0.0268, 0.0699, 0.1622], ["O", 0.6165, 0.8463, 0.1598], ["Al", 0.9706, 0.7155, 0.1141], ["B", 0.5912, 0.4632, 0.4752], ["Al", 0.0661, 0.2568, 0.2598], ["O", 0.5307, 0.1637, 0.3576], ["Al", 0.1311, 0.5905, 0.7595], ["N", 0.3209, 0.682, 0.0356], ["O", 0.0653, 0.2982, 0.115], ["B", 0.0055, 0.8639, 0.2662], ["O", 0.1979, 0.4648, 0.0338], ["Al", 0.7353, 0.8012, 0.8455], ["N", 0.5162, 0.6191, 0.8845], ["O", 0.0174, 0.9373, 0.9288], ["Al", 0.34, 0.5072, 0.3891], ["O", 0.0923, 0.0916, 0.0247], ["N", 0.9753, 0.4323, 0.9367], ["Al", 0.2319, 0.4144, 0.8939], ["Al", 0.9893, 0.8627, 0.503], ["O", 0.2646, 0.9582, 0.6933], ["B", 0.033, 0.6426, 0.5602], ["Al", 0.7413, 0.2557, 0.4799], ["O", 0.5523, 0.4827, 0.2393], ["N", 0.3805, 0.774, 0.8401], ["O", 0.7402, 0.182, 0.9871], ["B", 0.8296, 0.1711, 0.2744], ["O", 0.7328, 0.3265, 0.8113], ["N", 0.857, 0.8069, 0.0868], ["O", 0.3153, 0.5445, 0.2513], ["O", 0.291, 0.2052, 0.0889], ["B", 0.2744, 0.1675, 0.1953], ["O", 0.3147, 0.6192, 0.5014], ["N", 0.7725, 0.1361, 0.3783], ["O", 0.2236, 0.6395, 0.8602], ["N", 0.0094, 0.746, 0.2556], ["O", 0.9858, 0.6033, 0.8181], ["O", 0.6862, 0.109, 0.7883], ["B", 0.4111, 0.5638, 0.5584], ["Al", 0.6856, 0.051, 0.9224], ["O", 0.6428, 0.0317, 0.2169], ["N", 0.7863, 0.4837, 0.6872], ["B", 0.143, 0.3749, 0.4563], ["B", 0.8009, 0.8371, 0.6558], ["B", 0.6974, 0.629, 0.3895], ["O", 0.8639, 0.3381, 0.5054], ["O", 0.381, 0.4166, 0.8781], ["O", 0.1898, 0.0265, 0.8659], ["B", 0.0707, 0.0521, 0.5931], ["B", 0.5476, 0.9272, 0.5156], ["O", 0.4054, 0.5711, 0.6716], ["O", 0.6922, 0.4526, 0.9928], ["O", 0.8598, 0.8779, 0.5678], ["O", 0.0426, 0.9301, 0.1806], ["O", 0.5836, 0.8034, 0.8063], ["O", 0.1474, 0.4467, 0.7766], ["B", 0.0013, 0.4589, 0.3161], ["N", 0.4754, 0.5089, 0.475], ["B", 0.1913, 0.0306, 0.752], ["B", 0.4917, 0.7279, 0.8487], ["O", 0.7133, 0.7031, 0.9534], ["Al", 0.6687, 0.3206, 0.9479], ["Al", 0.0353, 0.3476, 0.821], ["O", 0.5249, 0.2948, 0.9545], ["N", 0.8199, 0.7476, 0.7302], ["B", 0.203, 0.8925, 0.6076], ["N", 0.1027, 0.9373, 0.5666], ["N", 0.5029, 0.2098, 0.6399], ["Al", 0.1613, 0.2225, 0.0268], ["O", 0.1564, 0.2826, 0.8947], ["Al", 0.6299, 0.5792, 0.9767], ["N", 0.5058, 0.8751, 0.6258], ["Al", 0.0448, 0.4438, 0.0758], ["B", 0.5909, 0.5854, 0.2246], ["N", 0.1363, 0.6341, 0.6132], ["N", 0.6941, 0.532, 0.4545], ["N", 0.0741, 0.3713, 0.3521], ["O", 0.2518, 0.4065, 0.4447], ["O", 0.963, 0.923, 0.3675], ["O", 0.9443, 0.263, 0.7318], ["B", 0.5408, 0.2827, 0.5685]]}, "run_times": ["r²SCAN and HSE06 on the channel's crystal in our DFT code (4 atoms): 11 s on 16 vCPUs (Intel Xeon).", "melt, quench and vibrations of the glass with PET-MAD, 6 runs (134 atoms): 3,518 to 6,356 s each on 4 vCPUs (AMD EPYC).", "r²SCAN relaxation of the glass in our DFT code, 6 runs (134 atoms): 129 to 418 s each on 16 vCPUs (AMD EPYC, Intel Xeon).", "levels of the glass in our DFT code, once with HSE06 and twice with dielectric-dependent PBE0, 6 runs (134 atoms): 173 to 423 s each on 16 vCPUs (AMD EPYC, Intel Xeon).", "melt and quench of the insulator on the channel with PET-MAD, 10 runs (319 atoms): 717 to 1,908 s each on 16 vCPUs (AMD EPYC, Intel Xeon).", "r²SCAN relaxation of the stack in our DFT code, 10 runs (409 atoms): 470 to 1,843 s each on 16 vCPUs (AMD EPYC, Intel Xeon)."]}